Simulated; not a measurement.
{"formula": "NaInCl2F2", "space_group": "P2/c", "property": "electric field gradients and quadrupole couplings", "method": {"name": "r²SCAN", "program": "dft", "known_error": "In our tests on 74 crystals, 83 quadrupole couplings of various elements lay typically 10% from the measured ones, and within 25% four times in five, though small ones can be far off."}, "notes": ["The gradients are for atoms at rest. Vzz is the tensor's principal value of largest size. A coupling is the size of eQVzz/h, for the isotope's tabulated quadrupole moment Q (Stone, IAEA, INDC(NDS)-0833, 2021).", "Spin–orbit coupling is left out, which can move the gradients at and beside In. In our tests it moved some heavy elements' by next to nothing, and Bi's in Bi₂Se₃ by over half.", "The remaining notes are on the crystal's structure and ground state.", "The gap of a halide in r²SCAN is typically 25 to 35% too narrow, by our tests."], "caution": "Some of these results are doubtful; see the notes after them.", "values": {"sites": {"Na": {"Vzz_1e21_V_per_m2": 1.11, "asymmetry": 0.79, "isotope": "23Na", "quadrupole_coupling_size_MHz": 2.8, "highest_NQR_line_MHz": 1.54}, "In": {"Vzz_1e21_V_per_m2": 3.58, "asymmetry": 0.93, "isotope": "115In", "quadrupole_coupling_size_MHz": 66.8, "highest_NQR_line_MHz": 10.3}, "Cl": {"Vzz_1e21_V_per_m2": -11.7, "asymmetry": 0.54, "Vzz_axis": "at 89° to its shortest bond (to In)", "isotope": "35Cl", "quadrupole_coupling_size_MHz": 23.1, "highest_NQR_line_MHz": 12.1}, "F": {"Vzz_1e21_V_per_m2": 9.63, "asymmetry": 0.25}}}, "structure": {"cell": {"a": 5.834, "b": 6.506, "c": 6.379, "beta": 106.89}, "sites": [["Na", "2e", 0, 0.0521, 0.25], ["In", "2f", 0.5, 0.6656, 0.25], ["Cl", "4g", 0.257, 0.3688, 0.0172], ["F", "4g", 0.25, 0.1251, 0.586]], "relaxed_in": "r²SCAN", "starting_structure": "a calculated one, made by putting other elements into a structure from the Materials Project or the Crystallography Open Database and relaxing it with the learned potential PET-OMat"}, "ground_state": {"method": "r²SCAN", "program": "dft", "energy_above_hull_meV_per_atom": 43, "magnetic_order": "none"}, "notes_on_the_results": {"notes": ["By Löwdin's projections, Cl's p orbital along the axis of Vzz holds 1.94 electrons, and the two across it 1.75 each on average. These counts move charge from anions to cations, so they compare only between sites with like neighbours, and to about 0.03 electron. In our tests an imbalance of under 0.2 electron followed the gradient poorly.", "Where the asymmetry is near 1, Vzz's sign and axis say little."]}, "run_times": {"this_property": ["r²SCAN single point with electric field gradients (12 atoms, 160 k-points): 12 s on 4 vCPUs (Intel Xeon).", "r²SCAN single point (12 atoms, 160 k-points): 13 s on 4 vCPUs (AMD EPYC).", "Together these used 1.7 vCPU-minutes."]}}